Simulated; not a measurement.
{"formula": "VRuP", "space_group": "P2_1/m", "property": "relaxed structure and formation energy", "method": {"name": "r²SCAN", "program": "dft", "known_error": "On magnetic metals in our tests, it missed measured formation enthalpies by 0.08 eV per atom and volumes by 2% on average. Its competing phases and elements may have used any of our builds. Put on one zero, their energies agreed within 0.13 meV per atom in nine of ten, but about one magnetic run in fifty ended in another state."}, "notes": ["A learned potential took the relaxation's first steps, and DFT finished it. No distortion of lower symmetry was looked for, except any that an order of spins or orbitals brings, so the crystal may be unstable against one.", "The hull is built from a list of measured and predicted phases of these elements, in the same method. Most of those were relaxed by a learned potential and then loosely by DFT, which in a few left the potential's cell as it was.", "In our tests the cohesive energies of 22 transition metals missed by 0.4 eV per atom on average, and a compound carries its elements' errors in proportion.", "The states at the Fermi level are averaged over about 0.1 eV.", "A label such as V1 counts that element's sites, in the structure's order.", "The formation energy is relative to bcc V, hcp Ru and black P (measured enthalpies usually start from red P or else from white P, which lies higher).", "r²SCAN can give a metal moments that are too large, or that the real one lacks, and can choose the wrong order.", "r²SCAN's large moments on V made several metals' volumes over 5% too large in our tests."], "caution": "Some of these results are doubtful; see the notes after them.", "values": {"formation_energy_eV_per_atom": -0.757, "energy_above_hull_meV_per_atom": 40, "cohesive_energy_eV_per_atom": 5.54, "band_gap_eV": 0.0, "states_at_fermi_level_per_eV_per_atom": 0.43, "unenhanced_sommerfeld_coefficient_mJ_per_K2_per_mol_of_atoms": 1.02, "density_g_per_cm3": 7.64, "volume_Å3_per_atom": 13.26, "magnetic_order": "antiferromagnetic", "kind_of_order_is_decided_in_this_method": false, "net_moment_μB_per_formula_unit": 0.0, "dimensions_of_bonding": 3, "is_polar": false, "nearest_neighbours_Å": {"Ru–P": 2.27, "V–P": 2.47}, "neighbours": {"V1": "5 P (1 at 2.47, 2 at 2.60 and 2 at 2.66 Å), 7 Ru (1 at 2.75, 4 at 2.82 and 2 at 2.92 Å) and 3 V (1 at 3.05, 1 at 3.12 and 1 at 3.31 Å) [1 more P at 3.44 Å]", "V2": "5 P (2 at 2.56, 1 at 2.60 and 2 at 2.64 Å), 5 Ru (1 at 2.78, 2 at 2.82 and 2 at 2.85 Å) and 5 V at 3.05 to 3.31 Å", "V3": "5 P (1 at 2.51, 2 at 2.62 and 2 at 2.69 Å), 6 Ru at 2.68 to 2.98 Å and 4 V (1 at 3.12, 2 at 3.18 and 1 at 3.24 Å)", "Ru1": "4 P (1 at 2.27, 1 at 2.32 and 2 at 2.50 Å), 3 Ru at 2.67 Å and 5 V (2 at 2.68, 1 at 2.80 and 2 at 2.82 Å) [RuP₄ tetrahedron, uneven bonds, angles 98 to 115°]", "Ru2": "4 P (2 at 2.31, 1 at 2.32 and 1 at 2.39 Å), 6 V (1 at 2.75, 1 at 2.78 and 4 at 2.82 Å) and 2 Ru at 2.77 Å [RuP₄ tetrahedron, angles 97 to 117°]", "Ru3": "4 P (1 at 2.29, 1 at 2.30 and 2 at 2.36 Å), 1 Ru at 2.67 Å and 7 V at 2.85 to 2.98 Å [RuP₄ tetrahedron, angles 95 to 115°]", "P1": "5 Ru (1 at 2.32, 2 at 2.36 and 2 at 2.50 Å) and 4 V (1 at 2.47, 1 at 2.51 and 2 at 2.62 Å)", "P2": "3 Ru (1 at 2.27, 1 at 2.29 and 1 at 2.32 Å) and 6 V (2 at 2.56, 2 at 2.60 and 2 at 2.69 Å) [PRu₃V₆ tricapped trigonal prism]", "P3": "4 Ru (1 at 2.30, 2 at 2.31 and 1 at 2.39 Å) and 5 V (1 at 2.60, 2 at 2.64 and 2 at 2.66 Å)"}, "lowest_mixture_of_other_formulas": [{"formula": "VRu3P2", "space_group": "Pmc2_1", "share_of_atoms": 0.593, "formation_energy_eV_per_atom": -0.66, "structure_is_from": "Alexandria"}, {"formula": "V12P7", "space_group": "P-6", "share_of_atoms": 0.348, "formation_energy_eV_per_atom": -0.916, "structure_is_from": "the Materials Project"}, {"formula": "V2Ru5P", "space_group": "Pbam", "share_of_atoms": 0.059, "formation_energy_eV_per_atom": -0.419, "structure_is_by_analogy": true}], "energy_above_that_mixture_meV_per_atom": -22}, "structure": {"cell": {"a": 6.06, "b": 3.762, "c": 10.478, "beta": 91.51}, "sites": [["V", "2e", 0.0164, 0.25, 0.2123], ["V", "2e", 0.5345, 0.25, 0.1193], ["V", "2e", 0.6593, 0.25, 0.4219], ["Ru", "2e", 0.0263, 0.25, 0.5894], ["Ru", "2e", 0.1541, 0.25, 0.9647], ["Ru", "2e", 0.6385, 0.25, 0.7056], ["P", "2e", 0.2454, 0.25, 0.4111], ["P", "2e", 0.2727, 0.25, 0.7558], ["P", "2e", 0.767, 0.25, 0.9139]], "relaxed_in": "r²SCAN", "before_relaxation": {"source": "a calculated one from the Alexandria database", "space_group": "P2_1/m", "cell": {"a": 6.137, "b": 3.665, "c": 10.571, "beta": 91.23}, "sites": [["V", "2e", 0.0223, 0.25, 0.212], ["V", "2e", 0.5339, 0.25, 0.1133], ["V", "2e", 0.654, 0.25, 0.4234], ["Ru", "2e", 0.0239, 0.25, 0.5917], ["Ru", "2e", 0.1494, 0.25, 0.9607], ["Ru", "2e", 0.6324, 0.25, 0.7065], ["P", "2e", 0.2483, 0.25, 0.4152], ["P", "2e", 0.2698, 0.25, 0.7547], ["P", "2e", 0.7571, 0.25, 0.9144]]}}, "notes_on_the_results": {"notes": ["Through its 5 P, V1 shares edges with 5 V and 7 Ru, and corners with 11 V (V–P–V 125 to 142°) and 5 Ru. Through its 5 P, V2 shares edges with 7 V and 5 Ru, and corners with 8 V (V–P–V 134 to 143°) and 8 Ru. Through its 5 P, V3 shares edges with 6 V and 6 Ru, and corners with 7 V (V–P–V 125 to 143°) and 9 Ru. Through its 4 P, Ru1 shares edges with 5 V and 3 Ru, and corners with 8 V and 8 Ru (Ru–P–Ru 98 to 143°). Through its 4 P, Ru2 shares edges with 6 V and 2 Ru, and corners with 9 V and 7 Ru (Ru–P–Ru 109 to 126°). Through its 4 P, Ru3 shares edges with 7 V and 1 Ru, and corners with 5 V and 11 Ru (Ru–P–Ru 106 to 143°).", "The crystal lies 40 meV per atom above another structure of this formula, one built by analogy with a form of TaRuP, in space group Pnma. That structure has a formation energy of −0.798 eV per atom and 13.2 Å³ per atom, and is listed with 12 atoms in its primitive cell. On its own mesh of k-points, that structure's gap is zero in r²SCAN (a full calculation may find another magnetic order, and a gap that differs by about 1 eV).", "The magnetic order is undecided, since the lowest states are too close to rank with confidence."]}, "run_times": {"relaxation_and_ground_state": ["The learned potential PET-OMat, first guess at the structure, which DFT may not use (18 atoms): 9 s on 4 vCPUs (Intel Xeon).", "r²SCAN single point (18 atoms, 40 k-points, spin-polarised): 27 s on 4 vCPUs (Intel Xeon).", "r²SCAN single point, 51 runs: from 8 s (18 atoms, 168 k-points, spin-polarised, light settings) to 1.9 min (36 atoms, 196 k-points, spin-polarised) on 16 vCPUs, summing to 32 min.", "r²SCAN relaxation, 4 runs (spin-polarised): from 21 s (18 atoms, 160 k-points, 6 steps) to 3.4 min (36 atoms, 84 k-points, 7 steps) on 16 vCPUs, summing to 6.3 min.", "r²SCAN single point with band energies (36 atoms, 196 k-points, bands at 157 k-points, spin-polarised): 2.7 min on 16 vCPUs (Intel Xeon).", "Together these used 11 vCPU-hours."]}}